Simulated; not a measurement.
{"material": "amorphous Zr₇₉Al₂₁ oxide", "family": "amorphous high-κ oxides", "design": {"base": "Zr", "second": "Al", "second_percent": 21, "third": null, "third_percent": 0, "fourth": null, "fourth_percent": 0, "nitrogen": 0}, "nominal_atomic_percent": {"Al": 7.25, "O": 65.46, "Zr": 27.29}, "method": "One cell of this glass, which learned potentials quenched from the melt and DFT then relaxed. One cell's values scatter about the glass's. Springs kept the hot anions from pairing. So fast a quench leaves more disorder than a real glass has, and the composition may really crystallise or unmix. VASP then calculated the cells in r²SCAN+rVV10 at one k-point, without spin. A cell counts as relaxed if no force is over 0.15 eV/Å. A learned potential proposes how the ions follow a strain or a field, and directions in which it slides are pinned. That can leave one cell's modulus a fifth too high. The moduli are Voigt's averages, an upper bound. Neighbours are counted within 1.32 times the cation's usual distance to its three nearest anions, and their means are over the cations. The mean bond length averages each kind of bond's median. The formation energy is from the elements' crystals and molecules, whose runs had their own cutoff and k-meshes, with no correction. The electrons' responses are plain r²SCAN's. The spectrum is of independent electrons on a finer mesh, with the empty bands raised by HSE06's shift. Tauc's line is fitted where α is 30,000 to 200,000 per cm, and no gap is given where it ends well below the cells' lowest transitions. The index is at 633 nm, from ε∞ in a finite field, with that spectrum's dispersion.", "check_against_measurements": {"summary": "Against measurements on dense films and bulk glasses of oxides and oxynitrides, this method's mean error, and its root-mean-square error in a change, were: density 1% low and 5% (45 cases); Young's modulus 18% low and 21% (29 cases); index 1% high and 3% (34 cases); dielectric constant κ 3% low and 37% (76 cases); Tauc gap 13% low and 23% (31 cases, and 1 with no value). Over amorphous materials of all sorts, they were 1% high and 2% for 50 bond lengths, and 1% high and 13% for 53 coordination numbers. No formation energy or thermal conductivity was compared.", "properties": {"density": {"bar": "met", "least_change_taken_as_resolved": "12%"}, "Young's modulus": {"bar": "missed, with an error in a change of 21% (23% among films), against a bar of 11% and 64% for predicting no change", "least_change_taken_as_resolved": "26%"}, "refractive index": {"bar": "missed, with an error in a change of 4.1% among films, against a bar of 3.5% and 19% for predicting no change", "least_change_taken_as_resolved": "7%"}, "dielectric constant κ": {"bar": "missed, with an error in a change of 37% (45% among films), against a bar of 15% and 90% for predicting no change", "least_change_taken_as_resolved": "57%"}, "Tauc gap": {"bar": "missed, with an error in a change of 23%, against a bar of 9% and 39% for predicting no change", "least_change_taken_as_resolved": "26%"}, "mean bond length": {"bar": "missed, with an error in a change of 2.7% among films, against a bar of 2% and 22% for predicting no change", "least_change_taken_as_resolved": "4%"}, "mean coordination number": {"bar": "missed, with an error in a change of 13% (15% among films), against a bar of 10% and 69% for predicting no change", "least_change_taken_as_resolved": "17%"}}}, "known_limit": "In the comparison with measurements, five of nine films with much La or Zr had a calculated κ of 1.6 to 1.8 times the measured one, though two of LaLuO₃ had a third too little. So a rise in κ that comes from adding either may not be real.", "atoms_in_the_cell": {"Al": 8, "O": 66, "Zr": 27}, "density_g_per_cm3": 4.885, "youngs_modulus_gpa": 132.279, "mean_coordination": 5.829, "mean_bond_length_angstrom": 2.051, "formation_energy_ev_per_atom": -3.533, "bulk_modulus_gpa": 102.459, "shear_modulus_gpa": 51.477, "failures": [], "structure_from_the_learned_potential": {"cubic_cell_side_angstrom": 10.834, "positions_angstrom": {"Al": [[7.53, 2.848, 1.333], [4.187, 3.154, 5.411], [10.363, 4.392, 4.695], [10.322, 10.693, 6.752], [2.547, 0.592, 2.565], [8.687, 2.619, 9.295], [5.171, 7.71, 3.744], [1.386, 1.671, 5.065]], "O": [[7.668, 2.748, 7.87], [9.067, 3.908, 1.539], [9.393, 2.742, 4.274], [10.356, 6.298, 0.014], [10.692, 10.196, 2.4], [7.127, 0.625, 4.593], [5.88, 7.229, 10.604], [8.35, 9.43, 2.332], [6.102, 9.198, 3.787], [3.936, 0.282, 3.549], [9.286, 10.259, 5.374], [5.233, 2.484, 4.113], [3.175, 2.13, 1.619], [1.204, 4.901, 7.73], [10.833, 9.091, 0.006], [0.436, 4.353, 2.732], [1.618, 3.725, 10.694], [2.027, 9.611, 3.315], [3.7, 10.257, 6.247], [2.846, 2.096, 5.904], [4.971, 2.262, 7.119], [5.595, 10.106, 1.199], [1.728, 1.761, 8.503], [8.716, 0.963, 9.926], [5.822, 8.32, 6.495], [10.725, 7.515, 2.623], [1.068, 0.141, 5.956], [0.375, 8.355, 5.417], [9.969, 9.91, 8.292], [7.302, 0.268, 6.982], [4.404, 4.649, 6.429], [3.638, 7.613, 4.569], [5.866, 9.687, 9.201], [2.383, 7.061, 1.961], [5.158, 7.406, 2.066], [2.429, 10.678, 0.92], [5.631, 4.869, 9.438], [0.443, 7.322, 8.478], [8.191, 9.22, 10.584], [3.185, 8.476, 10.829], [8.32, 7.866, 4.875], [6.048, 1.894, 1.693], [1.037, 5.65, 4.802], [7.17, 3.849, 5.688], [3.432, 4.167, 4.005], [10.15, 3.579, 9.094], [5.882, 6.343, 4.592], [7.605, 3.342, 10.442], [3.575, 4.913, 1.543], [6.582, 5.969, 7.155], [8.126, 6.538, 9.427], [7.926, 6.672, 1.429], [2.455, 6.253, 9.98], [2.452, 7.498, 6.719], [9.693, 5.34, 6.252], [9.058, 5.382, 3.856], [0.605, 3.19, 5.537], [3.926, 1.226, 9.745], [4.351, 7.201, 8.326], [9.817, 1.593, 6.999], [8.615, 1.422, 1.833], [8.025, 8.565, 7.893], [2.928, 9.911, 8.734], [6.361, 4.359, 1.632], [0.192, 1.422, 0.686], [1.229, 1.538, 3.354]], "Zr": [[7.712, 5.836, 5.326], [0.487, 2.989, 7.541], [4.673, 3.363, 2.363], [9.623, 8.048, 9.459], [7.209, 9.509, 5.601], [5.779, 0.469, 3.12], [2.066, 1.825, 10.695], [9.854, 8.954, 3.846], [0.759, 5.185, 9.739], [4.489, 6.674, 6.294], [10.327, 2.436, 2.377], [9.465, 10.609, 0.843], [4.276, 10.221, 10.444], [2.374, 9.207, 5.248], [7.758, 10.456, 8.757], [1.39, 8.82, 1.528], [6.023, 3.946, 7.67], [9.663, 5.859, 1.964], [2.525, 7.964, 8.759], [3.946, 6.605, 0.556], [3.468, 0.898, 7.557], [2.155, 5.38, 3.115], [6.844, 8.478, 1.376], [6.403, 7.54, 8.554], [7.07, 5.315, 10.764], [8.072, 2.01, 5.801], [0.478, 6.569, 6.474]]}}, "structure_relaxed_by_dft": {"cubic_cell_side_angstrom": 10.828, "positions_angstrom": {"Al": [[7.522, 2.852, 1.335], [4.192, 3.142, 5.417], [10.358, 4.39, 4.688], [10.316, 10.69, 6.752], [2.546, 0.596, 2.56], [8.686, 2.62, 9.287], [5.149, 7.691, 3.737], [1.385, 1.672, 5.058]], "O": [[7.662, 2.731, 7.867], [9.061, 3.923, 1.529], [9.385, 2.741, 4.27], [10.361, 6.3, 0.024], [10.69, 10.205, 2.395], [7.13, 0.604, 4.576], [5.889, 7.224, 10.602], [8.342, 9.45, 2.337], [6.09, 9.171, 3.781], [3.926, 0.271, 3.55], [9.28, 10.261, 5.376], [5.239, 2.469, 4.116], [3.174, 2.13, 1.619], [1.203, 4.899, 7.714], [10.818, 9.09, 0.011], [0.445, 4.36, 2.746], [1.602, 3.724, 10.709], [2.017, 9.594, 3.308], [3.692, 10.239, 6.241], [2.839, 2.096, 5.913], [4.981, 2.252, 7.103], [5.598, 10.099, 1.201], [1.729, 1.758, 8.506], [8.719, 0.964, 9.917], [5.803, 8.304, 6.484], [10.728, 7.521, 2.641], [1.068, 0.144, 5.951], [0.375, 8.36, 5.422], [9.957, 9.901, 8.288], [7.287, 0.259, 6.969], [4.404, 4.637, 6.44], [3.606, 7.568, 4.545], [5.859, 9.687, 9.194], [2.378, 7.058, 1.937], [5.153, 7.393, 2.06], [2.427, 10.672, 0.918], [5.642, 4.888, 9.434], [0.44, 7.314, 8.478], [8.18, 9.223, 10.579], [3.185, 8.467, 10.808], [8.32, 7.862, 4.869], [6.04, 1.894, 1.68], [1.029, 5.654, 4.804], [7.164, 3.846, 5.69], [3.44, 4.165, 4.019], [10.145, 3.581, 9.077], [5.865, 6.335, 4.592], [7.602, 3.341, 10.433], [3.572, 4.911, 1.551], [6.576, 5.962, 7.15], [8.134, 6.534, 9.416], [7.937, 6.673, 1.435], [2.456, 6.239, 9.961], [2.447, 7.491, 6.716], [9.681, 5.323, 6.25], [9.053, 5.377, 3.851], [0.606, 3.194, 5.526], [3.943, 1.234, 9.74], [4.344, 7.195, 8.328], [9.816, 1.59, 6.992], [8.611, 1.44, 1.833], [8.012, 8.571, 7.884], [2.926, 9.918, 8.74], [6.364, 4.361, 1.639], [0.193, 1.426, 0.688], [1.232, 1.541, 3.35]], "Zr": [[7.704, 5.826, 5.314], [0.498, 2.982, 7.527], [4.67, 3.365, 2.369], [9.615, 8.057, 9.454], [7.199, 9.491, 5.596], [5.772, 0.462, 3.111], [2.064, 1.822, 10.683], [9.856, 8.974, 3.84], [0.755, 5.175, 9.726], [4.472, 6.66, 6.295], [10.328, 2.451, 2.369], [9.447, 10.612, 0.844], [4.281, 10.222, 10.442], [2.368, 9.19, 5.239], [7.742, 10.456, 8.751], [1.396, 8.819, 1.514], [6.024, 3.938, 7.673], [9.688, 5.864, 1.967], [2.517, 7.962, 8.759], [3.95, 6.591, 0.542], [3.472, 0.89, 7.555], [2.175, 5.407, 3.138], [6.842, 8.469, 1.385], [6.395, 7.525, 8.547], [7.088, 5.321, 10.77], [8.061, 1.995, 5.787], [0.461, 6.567, 6.471]]}}, "run_times": ["melt and quench on the learned potential PET-MAD-S 1.6 (with VASP's single points, to correct its pressure), 6 runs (96 to 104 atoms): 3,431 to 15,597 s each on 4 vCPUs (AMD EPYC, Intel Xeon).", "r²SCAN+rVV10 relaxation in VASP, 6 runs (96 to 104 atoms): 263 to 486 s each on 16 vCPUs (AMD EPYC, Intel Xeon).", "r²SCAN response to a field in VASP, 4 runs (96 to 101 atoms): 927 to 1,579 s each on 16 vCPUs (AMD EPYC, Intel Xeon).", "r²SCAN+rVV10 force constants in VASP, 4 runs (96 to 101 atoms): 457 to 613 s each on 16 vCPUs (AMD EPYC).", "r²SCAN+rVV10 elastic constants in VASP, 6 runs (96 to 104 atoms): 596 to 1,074 s each on 16 vCPUs (AMD EPYC, Intel Xeon).", "HSE06 levels in VASP, 4 runs (96 to 101 atoms): 163 to 241 s each on 16 vCPUs (AMD EPYC, Intel Xeon).", "r²SCAN optical spectrum in VASP, 4 runs (96 to 101 atoms): 578 to 781 s each on 16 vCPUs (AMD EPYC, Intel Xeon)."]}